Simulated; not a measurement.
{"formula": "KNaLaNbO5", "space_group": "P4/nmm", "property": "band gap", "method": {"name": "HSE06, without phonons or spin–orbit coupling, but for the values that name the coupling", "program": "dft"}, "values": {"band_gap_eV": 5.07, "gap_type": "indirect", "valence_top_at": "R", "conduction_bottom_at": "Z", "least_direct_gap_eV": 5.12, "least_direct_gap_at": "Z", "band_gap_with_spin_orbit_eV": 5.07}, "structure": {"origin_choice": 2, "cell": {"a": 5.796, "c": 8.271}, "sites": [["K", "2a", 0.75, 0.25, 0], ["Na", "2c", 0.25, 0.25, 0.2413], ["La", "2b", 0.75, 0.25, 0.5], ["Nb", "2c", 0.25, 0.25, 0.747], ["O", "2c", 0.25, 0.25, 0.9686], ["O", "8j", 0.0216, 0.0216, 0.6762]], "relaxed_in": "r²SCAN", "starting_structure": "a measured one from the Crystallography Open Database"}, "ground_state": {"method": "r²SCAN", "program": "dft", "energy_above_hull_meV_per_atom": 0, "band_gap_eV": 4.05, "magnetic_order": "none"}, "notes_on_the_results": {"notes": ["Spin–orbit coupling doesn't change the gap in r²SCAN on this structure, and so is taken not to change HSE06's."], "on_the_method": {"known_error": "In our tests on 35 oxides of early transition metals to which it gave over 4 eV, HSE06's gap was always wider than the measured one, mostly an edge of absorption, by 1.0 eV on average."}}, "run_times": {"this_property": ["HSE06 single point (18 atoms, 32 k-points): 11 s on 16 vCPUs (AMD EPYC).", "r²SCAN+SOC single point with band energies (18 atoms, 36 k-points, with a search for the band edges over many further k-points): 12 s on 16 vCPUs (AMD EPYC).", "Together these used 6.1 vCPU-minutes.", "Of these, the runs added for a study of the band edges with spin–orbit coupling (methods run: r²SCAN+SOC) used 3.2 vCPU-minutes.", "A calculation may also rest on runs that weren't added for it."]}}